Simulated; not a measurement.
{"material": "amorphous SiO₂/largely crystalline HfO₂ with an oxide layer of 75% Te and 25% Dy", "family": "dipole layers between amorphous silica and largely crystalline hafnia", "design": {"dopant": "Te", "codopant": "Dy", "share": 25}, "added_cations_1e14_per_cm2": {"Dy": 1.81, "Te": 5.44}, "method": "Learned potentials made this structure. NEP89 quenched the two films, and PET-MAD relaxed them, and then, with every mass set to 25 u, melted the middle of the stack at 5000 K, held it at 3200 K for 4.5 ps, cooled it to 1400 K in 9 ps and then to 100 K, and relaxed it. r²SCAN in our DFT code at 500 eV (PAW, Γ point, dipole correction) then relaxed it for up to 12 steps, towards 0.12 eV/Å. Atoms tagged 0 stayed where the potentials put them, and those tagged 2 moved as one body. The undoped stacks' and crystalline oxides' values were calculated beforehand in our DFT code, with the same PAW files. A threshold shift is the vacuum step of a blank, which is the same stack with a layer of HfO₂, less this stack's. The learned potential is poor for open 4f shells, so it melted Y in place of Dy, and only the DFT relaxation tells the two apart. There Dy is trivalent, with its 4f electrons held in the core, so their levels are left out of the gap.", "check_against_measurements": "This method missed its check: for six elements, differences between mean shifts were 0.32 V off, where 0.25 was allowed and predicting no change gives 0.44. That supports a large change's direction, and not its size. The other quantities are unchecked. Measured with Dy alone, in other stacks: about −0.25 V from a 1 nm cap, of which an unknown share reached the interface (Van Elshocht et al., Journal of Vacuum Science and Technology B 27, 209, 2009). No measured shift was compared for Te.", "limits": "There is no silicon channel, gate metal or fixed charge, and the layer was put at the interface by hand. The potentials have no explicit long-range electrostatics. PET-MAD's energies favour large dipoles more than r²SCAN's do, so it probably exaggerates differences between layers. The slab's free faces can set its gap. The melt's height is fixed by an assumed volume for each oxide, which the added thickness mostly repeats.", "note": "This is one small glass. Its step scatters from glass to glass by 0.6 to 1.2 V, depending on the layer, so only the mean of many is a prediction. A state's shares are as our DFT code divides it among the atoms, and another division would give other shares.", "caution": "Some of these results are doubtful; see the notes after them.", "zero_of_the_shifts": "The blank only adds HfO₂ to HfO₂, which should shift nothing, yet its vacuum step lies 0.26 ± 0.05 V from that of the stack with no layer, for an unknown cause. So the zero of these shifts is unsure by about that much, and those from the blank were mostly more negative than the measured ones.", "threshold_shift_of_all_cells_V": {"mean": -0.775, "standard_error": 0.076, "cells": 127, "mean_from_the_stack_with_no_layer": -0.503}, "r2SCAN": {"vacuum_step_hafnia_less_silica_eV": -1.282, "slab_gap_eV": 3.993, "highest_filled_state_shares": {"O": 0.94, "Si": 0.03, "Hf": 0.0, "Te": 0.01, "Dy": 0.02}, "lowest_empty_state_shares": {"O": 0.48, "Si": 0.0, "Hf": 0.2, "Te": 0.31, "Dy": 0.01}, "threshold_shift_V": -0.084, "largest_force_left_eV_per_angstrom": 0.105, "dopants": {"Dy": {"effective_coordination_number": 5.3, "oxygen_bond_angstrom": 2.259, "share_of_its_oxygens_on_Si": 0.67, "share_of_its_oxygens_on_Hf": 0.17}, "Te": {"effective_coordination_number": 3.37, "oxygen_bond_angstrom": 1.951, "share_of_its_oxygens_on_Si": 0.1, "share_of_its_oxygens_on_Hf": 0.75}}, "Si_O_Si_bridges": 44, "oxygens_on_one_Si": 8, "O_O_bonds": 0}, "structure_from_the_learned_potentials": {"cell_angstrom": [10.5, 10.5, 30.0], "elements": "O O O O O Si Si O Si Si Si Si O O O O O O Si O O O Si O Si Si O Si Si O O O O O O Si O O O O Si O O O O Si Si Si O O O Si Si Si O O O O O O O Si O O O Si O O Si Si O O Hf O O O Hf Hf O O O O Hf O O Hf O O Hf O Hf O O O Hf O O O O O Hf Hf O O O O O O O Hf O O O O O O O Hf Hf Hf Hf O O O O O Hf O O Hf Hf O O Hf Hf O O Hf Hf O Hf Hf O O O O Te O Dy O O O O Te O O O Dy O O Te O O O Te Te Te", "tags": "00011101110100101100001110110011101000110001010010101100001001111000111112211211212111211122221112222112222221121112112221112222221211211211122111111111111111111111111", "positions_angstrom": [[0.65, 7.372, 8.727], [7.923, 1.244, 8.956], [8.606, 9.774, 5.942], [1.614, 3.061, 12.942], [4.92, 8.385, 12.942], [7.677, 6.946, 10.109], [7.054, 9.508, 6.385], [6.413, 7.584, 10.852], [7.982, 2.837, 9.316], [6.253, 4.478, 13.249], [3.577, 5.791, 7.318], [5.221, 7.235, 11.917], [9.646, 9.429, 8.25], [1.666, 3.479, 5.39], [8.956, 7.916, 10.237], [0.365, 2.667, 7.489], [10.289, 4.87, 12.231], [3.845, 7.017, 10.991], [6.63, 6.561, 7.121], [2.725, 1.775, 7.012], [2.504, 6.864, 6.718], [7.392, 6.573, 8.565], [0.694, 1.687, 12.993], [0.619, 1.263, 11.371], [5.177, 3.373, 10.765], [6.426, 0.661, 8.693], [5.542, 0.306, 10.025], [8.88, 4.422, 11.614], [10.016, 9.482, 6.682], [9.395, 3.806, 5.618], [9.017, 3.229, 10.507], [8.103, 5.586, 10.843], [4.682, 0.672, 12.64], [0.58, 0.2, 6.499], [4.025, 2.27, 10.539], [1.262, 1.297, 7.502], [8.175, 3.65, 7.931], [7.003, 2.709, 5.691], [6.508, 3.095, 9.924], [4.717, 4.807, 10.293], [0.353, 3.848, 6.342], [1.536, 0.612, 8.93], [5.041, 6.431, 7.409], [1.549, 0.55, 13.698], [3.737, 4.37, 6.572], [2.112, 6.575, 15.027], [5.783, 1.675, 6.001], [3.136, 2.977, 6.007], [9.472, 2.044, 16.855], [4.432, 2.27, 5.274], [8.507, 3.672, 18.866], [7.929, 3.869, 6.344], [3.33, 5.629, 10.316], [1.398, 0.2, 10.472], [6.676, 9.743, 7.958], [6.801, 7.912, 6.216], [5.627, 1.62, 7.635], [6.175, 0.134, 5.559], [5.739, 5.916, 12.764], [0.434, 5.36, 6.959], [0.163, 8.031, 6.265], [10.218, 8.493, 9.445], [2.949, 10.385, 10.97], [5.476, 3.373, 12.349], [4.076, 10.335, 15.164], [0.928, 6.899, 7.172], [2.892, 5.455, 8.749], [7.207, 5.324, 6.234], [4.367, 0.765, 11.075], [1.36, 4.6, 12.601], [2.188, 5.029, 11.273], [1.757, 5.426, 13.925], [8.48, 0.057, 20.588], [1.549, 0.134, 22.713], [10.293, 8.239, 24.724], [6.471, 6.691, 20.855], [0.716, 8.007, 17.747], [3.296, 1.55, 23.197], [1.197, 2.202, 18.734], [0.365, 9.908, 17.273], [6.797, 0.181, 24.668], [3.279, 9.332, 21.031], [10.294, 6.799, 23.2], [2.894, 0.43, 18.757], [4.471, 6.285, 18.73], [8.756, 5.093, 20.584], [5.044, 7.914, 22.91], [6.188, 4.011, 14.771], [1.549, 5.354, 20.596], [4.81, 9.073, 19.034], [5.045, 9.387, 24.298], [8.556, 5.385, 22.714], [3.295, 0.181, 24.67], [8.542, 7.911, 22.912], [1.697, 0.168, 20.465], [3.335, 1.416, 21.03], [6.865, 1.334, 21.105], [6.791, 8.24, 24.726], [5.045, 2.665, 22.906], [6.797, 5.43, 24.669], [5.045, 4.136, 24.297], [3.432, 2.48, 18.817], [8.117, 1.08, 18.888], [10.298, 5.43, 24.674], [3.295, 5.432, 24.671], [3.296, 8.241, 24.724], [8.556, 0.134, 22.714], [1.548, 5.384, 22.714], [10.297, 0.179, 24.671], [3.136, 7.946, 19.523], [10.304, 0.877, 20.97], [8.546, 2.662, 22.911], [3.356, 6.54, 21.066], [1.224, 8.893, 19.646], [3.171, 4.047, 20.299], [1.545, 7.912, 22.913], [8.384, 9.961, 15.602], [4.071, 10.047, 17.302], [3.294, 6.801, 23.199], [6.793, 6.801, 23.2], [1.546, 9.386, 24.299], [2.765, 8.497, 17.473], [0.029, 4.109, 20.083], [7.316, 7.378, 15.177], [5.05, 0.138, 22.713], [10.297, 2.99, 24.721], [8.546, 9.385, 24.299], [6.794, 2.991, 24.723], [1.548, 2.662, 22.91], [1.548, 4.136, 24.299], [9.089, 0.042, 17.335], [3.298, 2.99, 24.723], [3.027, 4.058, 17.457], [4.98, 5.145, 20.503], [6.794, 1.552, 23.198], [10.313, 6.372, 21.188], [9.751, 2.08, 13.614], [8.549, 4.136, 24.298], [4.937, 10.445, 20.596], [9.292, 7.597, 17.017], [6.821, 2.598, 19.462], [10.297, 1.549, 23.197], [5.046, 5.386, 22.712], [5.238, 1.313, 19.12], [2.17, 7.967, 14.307], [7.882, 4.156, 12.91], [10.343, 3.398, 18.074], [8.785, 9.153, 19.087], [8.277, 2.894, 14.92], [1.627, 6.501, 18.984], [3.541, 6.214, 15.785], [4.179, 1.674, 16.829], [6.82, 9.277, 20.708], [9.219, 6.712, 15.353], [8.871, 4.929, 15.791], [6.844, 4.11, 20.826], [0.942, 6.601, 16.173], [3.065, 9.555, 13.295], [0.632, 9.272, 10.522], [5.969, 9.311, 16.737], [4.628, 1.685, 14.866], [5.273, 3.804, 18.847], [6.463, 1.301, 15.084], [8.49, 6.498, 19.284], [7.135, 7.858, 19.308], [6.714, 9.245, 14.998], [4.485, 5.172, 17.081]]}, "structure_after_r2SCAN": {"cell_angstrom": [10.5, 10.5, 30.0], "elements": "O O O O O Si Si O Si Si Si Si O O O O O O Si O O O Si O Si Si O Si Si O O O O O O Si O O O O Si O O O O Si Si Si O O O Si Si Si O O O O O O O Si O O O Si O O Si Si O O Hf O O O Hf Hf O O O O Hf O O Hf O O Hf O Hf O O O Hf O O O O O Hf Hf O O O O O O O Hf O O O O O O O Hf Hf Hf Hf O O O O O Hf O O Hf Hf O O Hf Hf O O Hf Hf O Hf Hf O O O O Te O Dy O O O O Te O O O Dy O O Te O O O Te Te Te", "tags": "00011101110100101100001110110011101000110001010010101100001001111000111112211211212111211122221112222112222221121112112221112222221211211211122111111111111111111111111", "positions_angstrom": [[0.65, 7.372, 8.727], [7.923, 1.244, 8.956], [8.606, 9.774, 5.942], [1.736, 2.925, 12.852], [5.015, 8.368, 12.921], [7.724, 6.926, 10.098], [7.054, 9.508, 6.385], [6.447, 7.532, 10.835], [8.012, 2.829, 9.306], [6.324, 4.446, 13.197], [3.577, 5.791, 7.318], [5.272, 7.198, 11.906], [9.646, 9.429, 8.25], [1.666, 3.479, 5.39], [8.955, 7.952, 10.241], [0.365, 2.667, 7.489], [10.382, 4.776, 12.231], [3.874, 6.985, 11.012], [6.63, 6.561, 7.121], [2.725, 1.775, 7.012], [2.504, 6.864, 6.718], [7.392, 6.573, 8.565], [0.75, 1.605, 12.914], [0.615, 1.223, 11.305], [5.202, 3.368, 10.741], [6.426, 0.661, 8.693], [5.557, 0.288, 10.017], [8.971, 4.385, 11.573], [10.016, 9.482, 6.682], [9.395, 3.806, 5.618], [9.09, 3.208, 10.456], [8.243, 5.59, 10.817], [4.706, 0.648, 12.577], [0.58, 0.2, 6.499], [4.044, 2.27, 10.502], [1.262, 1.297, 7.502], [8.175, 3.65, 7.931], [7.003, 2.709, 5.691], [6.558, 3.084, 9.955], [4.77, 4.801, 10.234], [0.353, 3.848, 6.342], [1.536, 0.612, 8.93], [5.041, 6.431, 7.409], [1.529, 0.406, 13.603], [3.737, 4.37, 6.572], [2.339, 6.41, 14.944], [5.783, 1.675, 6.001], [3.136, 2.977, 6.007], [9.918, 1.918, 16.513], [4.432, 2.27, 5.274], [9.016, 3.429, 18.532], [7.929, 3.869, 6.344], [3.374, 5.606, 10.3], [1.419, 0.16, 10.447], [6.676, 9.743, 7.958], [6.801, 7.912, 6.216], [5.627, 1.62, 7.635], [6.175, 0.134, 5.559], [5.79, 5.88, 12.742], [0.434, 5.36, 6.959], [0.163, 8.031, 6.265], [10.224, 8.494, 9.439], [2.975, 10.361, 10.929], [5.475, 3.365, 12.332], [4.176, 10.265, 14.932], [0.928, 6.899, 7.172], [2.892, 5.455, 8.749], [7.207, 5.324, 6.234], [4.369, 0.762, 11.021], [1.46, 4.472, 12.565], [2.262, 4.949, 11.245], [1.912, 5.221, 13.911], [9.093, -0.2, 20.253], [2.154, -0.176, 22.374], [10.898, 7.929, 24.384], [7.332, 6.339, 20.452], [1.015, 7.863, 17.654], [3.901, 1.24, 22.858], [1.773, 2.165, 18.168], [0.877, 9.764, 17.043], [7.403, -0.13, 24.329], [3.895, 9.045, 20.696], [10.899, 6.489, 22.861], [3.337, 0.257, 18.462], [5.034, 6.096, 18.463], [9.256, 4.878, 20.201], [5.65, 7.603, 22.571], [6.284, 3.993, 14.726], [2.092, 5.084, 20.256], [5.326, 8.868, 18.637], [5.651, 9.077, 23.959], [9.162, 5.075, 22.375], [3.9, -0.129, 24.33], [9.147, 7.601, 22.573], [2.301, -0.109, 20.213], [3.935, 1.114, 20.747], [7.478, 1.039, 20.76], [7.397, 7.929, 24.387], [5.65, 2.355, 22.567], [7.402, 5.12, 24.33], [5.651, 3.826, 23.958], [3.959, 2.292, 18.408], [8.633, 0.744, 18.511], [10.903, 5.12, 24.334], [3.901, 5.122, 24.332], [3.901, 7.931, 24.385], [9.162, -0.177, 22.375], [2.153, 5.074, 22.375], [10.903, -0.131, 24.332], [3.681, 7.68, 19.187], [10.9, 0.658, 20.633], [9.151, 2.352, 22.572], [3.93, 6.253, 20.745], [1.75, 8.636, 19.459], [3.748, 3.792, 19.94], [2.15, 7.602, 22.574], [8.701, 10.133, 15.163], [4.45, 9.835, 16.999], [3.899, 6.491, 22.86], [7.398, 6.49, 22.861], [2.151, 9.076, 23.96], [3.137, 8.304, 17.239], [0.557, 3.882, 19.661], [7.769, 7.466, 14.607], [5.655, -0.172, 22.374], [10.903, 2.679, 24.382], [9.151, 9.075, 23.96], [7.399, 2.681, 24.383], [2.154, 2.352, 22.57], [2.153, 3.825, 23.959], [9.595, -0.138, 16.907], [3.903, 2.68, 24.384], [3.645, 3.914, 17.057], [5.525, 4.863, 20.13], [7.4, 1.242, 22.859], [10.862, 6.085, 20.848], [9.825, 2.09, 13.477], [9.154, 3.826, 23.959], [5.543, 10.164, 20.248], [9.596, 7.828, 16.574], [7.358, 2.335, 19.132], [10.902, 1.239, 22.858], [5.652, 5.076, 22.373], [5.754, 1.092, 18.832], [2.253, 7.775, 14.16], [7.926, 4.101, 12.824], [10.85, 3.288, 17.653], [9.509, 8.821, 18.849], [8.432, 2.861, 14.821], [2.15, 6.27, 18.699], [3.86, 6.116, 15.53], [4.653, 1.479, 16.587], [7.434, 8.982, 20.309], [9.561, 6.729, 15.009], [9.028, 5.016, 15.521], [7.377, 3.808, 20.514], [1.211, 6.426, 16.129], [3.082, 9.428, 13.21], [0.673, 9.229, 10.518], [6.321, 9.212, 16.216], [4.768, 1.586, 14.598], [5.858, 3.587, 18.47], [6.628, 1.272, 14.658], [9.241, 6.248, 18.766], [7.858, 7.587, 18.92], [7.098, 9.322, 14.52], [5.001, 5.12, 16.69]]}, "notes_on_the_results": {"known_limit": "Where our DFT code holds a lanthanide's 4f shell in the core, it uses pslibrary's PAW files with an added f projector. That projector was set by agreement with VASP, so a repeat in VASP isn't wholly independent. "}, "run_times": ["melt and quench of 2 cells with the learned potential PET-MAD, 64 runs (167 atoms): 2,079 to 9,464 s each on 4 vCPUs (AMD EPYC, Intel Xeon).", "r²SCAN relaxation in our DFT code, 127 runs (167 atoms): 166 to 764 s each on 16 vCPUs (AMD EPYC, Intel Xeon).", "HSE06 single point in our DFT code, 4 runs (167 atoms): 463 to 773 s each on 16 vCPUs (AMD EPYC)."]}